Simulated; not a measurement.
{"formula": "LaCo3", "space_group": "Pmmn", "property": "electric field gradients and quadrupole couplings", "method": {"name": "r²SCAN", "program": "dft", "known_error": "In our tests on 74 crystals, none a known magnet or with a U, 83 quadrupole couplings lay typically 10% from the measured ones, but small ones can be far off, and in four salts with nearly degenerate d orbitals Fe's Mössbauer splittings were mostly 1.6 to 3 times too large."}, "notes": ["The gradients are for atoms at rest. Vzz is the tensor's principal value of largest size. A coupling is the size of eQVzz/h, for the isotope's tabulated quadrupole moment Q (Stone, IAEA, INDC(NDS)-0833, 2021). A site's number counts its element's sites in the structure's order.", "The gradients are those of the magnetic state, whose order, uneven filling of the orbitals or slight distortion can give a site a gradient or an asymmetry that the structure's symmetry forbids. Where it makes a site's atoms differ, the largest is given. An NQR line leaves out the hyperfine field of that order, which would split it.", "The remaining notes are on the crystal's structure and ground state.", "r²SCAN puts the magnetic metals Cr, Fe and Co too low in energy beside many of their compounds, so one that has been made can seem unstable, most of all where that element is among its competing phases.", "r²SCAN can give a metal moments that are too large, or that the real one lacks, and can choose the wrong order."], "caution": "Some of these results are doubtful; see the notes after them.", "values": {"sites": {"La": {"Vzz_1e21_V_per_m2": -13.1, "asymmetry": 0.32, "isotope": "139La", "quadrupole_coupling_size_MHz": 65.1, "highest_NQR_line_MHz": 13.8}, "Co1": {"Vzz_1e21_V_per_m2": 5.89, "asymmetry": 0.21, "Vzz_axis": "along c", "isotope": "59Co", "quadrupole_coupling_size_MHz": 59.8, "highest_NQR_line_MHz": 12.8}, "Co2": {"Vzz_1e21_V_per_m2": 6.59, "asymmetry": 0.06, "Vzz_axis": "at 82° to its shortest bond (to Co)", "isotope": "59Co", "quadrupole_coupling_size_MHz": 66.9, "highest_NQR_line_MHz": 14.3}}}, "structure": {"origin_choice": 2, "cell": {"a": 4.068, "b": 6.403, "c": 5.54}, "sites": [["La", "2a", 0.25, 0.25, 0.1202], ["Co", "2b", 0.25, 0.75, 0.3666], ["Co", "4e", 0.25, 0.0644, 0.5913]], "relaxed_in": "r²SCAN", "starting_structure": "a calculated one from the Alexandria database"}, "ground_state": {"method": "r²SCAN", "program": "dft", "energy_above_hull_meV_per_atom": 11, "magnetic_order": "antiferromagnetic"}, "notes_on_the_results": {"notes": ["By Löwdin's projections, Co1's d orbitals hold 7.76 electrons, and dxy + dx²−y² − (dxz + dyz)/2 − dz² is −0.01, with z along the axis of Vzz; Co2's d orbitals hold 7.77 electrons, and dxy + dx²−y² − (dxz + dyz)/2 − dz² is −0.04, with z along the axis of Vzz. These counts move charge from anions to cations, so they compare only between sites with like neighbours, and to about 0.03 electron. A positive imbalance makes Vzz more positive, but uneven p orbitals, which aren't counted, often outweigh it.", "At La, a coarser mesh of k-points may change the gradient by up to a quarter, or by 0.04 × 10²¹ V/m² where it is small.", "The remaining notes are on the crystal's structure and ground state.", "The crystal lies 11 meV per atom above another structure of this formula, one from Alexandria in space group R-3m."]}, "run_times": {"this_property": ["r²SCAN single point with electric field gradients, 2 runs (16 atoms, spin-polarised): 95 s (288 k-points) and 2.1 min (616 k-points) on 16 vCPUs.", "r²SCAN single point (16 atoms, 288 k-points, spin-polarised): 1.7 min on 16 vCPUs (AMD EPYC).", "Together these used 86 vCPU-minutes."]}}